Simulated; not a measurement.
{"formula": "BaPtCl6", "space_group": "C2/c", "property": "point defect", "of": {"defect": "interstitial Cl"}, "method": {"name": "HSE06 supercell at one k-point, with the atoms held where r²SCAN+rVV10 left them after a search in PBEsol, and corrected for its size", "program": "VASP 6.6.1, with our DFT code for the band gap and the permittivities, and pydefect 0.10.1 for the correction"}, "notes": ["Charges from +1 to −1 were calculated, in a supercell of 48 atoms whose images lie 9.6 Å apart. There, at one mean-value k-point, away from Γ, VASP relaxed ten defect structures with PBEsol, and then, with r²SCAN+rVV10, the best at each charge that the defect held. A relaxation stops, often at its first step in the second functional, once it is predicted to gain under 4 meV more in the first or 8 meV in the second, and that gain is counted. One that runs out of steps may have up to 50 meV left. The size correction (after Kumagai and Oba) uses a static permittivity of 5.9 to 6.4 by axis.", "Each charge's spin was chosen at a k-point that splits degenerate levels, and in PBEsol unless another came close there, so a higher one may be the true one. Only its likeliest places were calculated, so a lower one may have been missed. Only the nearest neighbours are listed, so longer bonds may be left out.", "In such a compound of Pt, HSE06's gap may be too wide as well as too narrow, and the levels' depths err with it.", "The remaining notes are on the crystal's structure and ground state.", "In our tests on compounds of Rh, Ir, Pd, Pt or Au with oxygen or a halogen, the gap in r²SCAN+rVV10 was typically 30 to 50% narrower than HSE06's, which may itself be too wide."], "caution": "Some of these results are doubtful; see the notes after them.", "values": {"host_band_gap_eV": 3.1, "stable_charges": [1, 0, -1], "transition_levels": [{"charges": "+1/0", "above_valence_band_eV": 1.83, "below_conduction_band_eV": 1.27}, {"charges": "0/-1", "above_valence_band_eV": 2.19, "below_conduction_band_eV": 0.91}]}, "structure": {"cell": {"a": 9.588, "b": 8.689, "c": 10.304, "beta": 91.22}, "sites": [["Ba", "4e", 0, 0.5278, 0.25], ["Pt", "4c", 0.25, 0.25, 0], ["Cl", "8f", 0.0179, 0.1943, 0.9463], ["Cl", "8f", 0.1977, 0.4883, 0.5032], ["Cl", "8f", 0.2023, 0.2273, 0.2206]], "relaxed_in": "r²SCAN+rVV10", "starting_structure": "a guess, made by putting other elements into another crystal's structure, and relaxing or resizing it with learned potentials"}, "ground_state": {"method": "r²SCAN+rVV10", "program": "our DFT code", "energy_above_hull_meV_per_atom": 0, "magnetic_order": "none"}, "notes_on_the_results": {"notes": ["VASP then ran HSE06 on three of the defect's structures and on the perfect cell, with the atoms held. Those are the states that were stable in r²SCAN or might become so, and the hybrid hasn't tested any other charge. The valence-band top is the perfect cell's highest level, moved by r²SCAN's step from its k-point to the true top, and the gap of 3.1 eV is HSE06's by our DFT code. These values leave out spin–orbit coupling, which narrows the ground state's gap by 0.04 eV.", "As the Fermi level rises through the gap, the defect's charge goes from +1 to 0, then −1. (+1/0) lies 1.83 eV above the valence-band top and 1.27 eV below the conduction-band bottom. (0/−1) lies 2.19 eV above the valence-band top and 0.91 eV below the conduction-band bottom.", "Counting from the valence-band top, the study from r²SCAN+rVV10's energies, in the same gap, has (+1/0) at 1.77 eV; (0/−1) at 2.14 eV.", "At a charge of −1, it has 4 Cl at 2.60 to 3.10 Å and 1 Ba at 3.12 Å, and one Cl atom has moved 1.5 Å away from it. At a charge of 0, with one unpaired electron and 58% of the atoms' spin on one Cl, it has 3 Cl at 2.55 to 3.06 Å. At a charge of +1, it has 2 Cl at 2.22 to 2.32 Å.", "At a charge of +1 at least one starting structure didn't settle, or rearranged the whole cell, and is left out.", "The remaining notes are on the crystal's structure and ground state.", "An estimate puts this formula's other structure higher. It rests on a stored DFT result in our DFT code's r²SCAN+D3, shifted by a fit to the scale of our DFT code's r²SCAN+rVV10. Only the shift depends on a structure that a learned potential relaxed."], "on_the_method": {"known_error": "This sort of defect wasn't checked systematically, but donors' levels deeper than 0.1 eV were 0.3 eV from measured ones on average, and anion vacancies' 0.5 eV."}}, "run_times": {"this_property": ["Our DFT code, r²SCAN single point (16 atoms, 24 k-points): 9 s on 4 vCPUs (Intel Xeon).", "Our DFT code, r²SCAN single point (16 atoms, 96 k-points): 14 s on 16 vCPUs (Intel Xeon).", "Our DFT code, r²SCAN single point with band energies (16 atoms, 24 k-points, bands at 42 k-points): 14 s on 16 vCPUs (Intel Xeon).", "Our DFT code, r²SCAN single point with band energies, 2 runs (16 atoms): 16 s (24 k-points, bands at 5 k-points) and 18 s (48 k-points, bands at 4 k-points) on 4 vCPUs (Intel Xeon).", "Our DFT code, HSE06 single point with band energies (16 atoms, 30 k-points, bands at 1 k-point): 2.7 min on 16 vCPUs (Intel Xeon).", "Our DFT code, r²SCAN DFPT Γ-point phonons, permittivity and Born charges with their ground state (16 atoms, 36 k-points, further k-points of its own for the field's response): 1.7 min on 16 vCPUs (Intel Xeon).", "pydefect, finite-size charge corrections, 12 runs: 2 to 3 s each on 4 vCPUs (AMD EPYC), summing to 28 s.", "Its runs, timed or not, include those on the perfect crystal, and the semilocal search for the defect's structures."]}}